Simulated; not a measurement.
{"series": "Crystals in P6_3/mcm with 2 C, 4+6 Zr and 6 X in the primitive cell: Hall coefficients", "what_changes": "the element X, and at times its site or the structure's type", "about": "These values are gathered from the members' own records, and the series may have further members that aren't given here. A pair of members is compared in the methods that have both. The methods disagree on it if two put it in opposite orders, each by more than any stated margin, and it's otherwise too close to tell if one is within that margin. Signs are counted likewise. A percentage is null where the mean size is within the margin. Agreement between methods doesn't show that they're right.", "quantities": [{"quantity": "the mean weak-field Hall coefficient at 295 K, for equal mean free paths, in 1e-10 m³/C", "methods_and_checks": ["Plane-wave PAW DFT, on perfect crystals at zero pressure, some of which may really be disordered, or stable only at another pressure or temperature. The main method is r²SCAN. Every method takes the main one's 0 K lattice. The transport is semiclassical, and the scattering isn't calculated: all states are assumed to have equal paths. The mean is a third of the Hall tensor's trace, and is negative for electrons. Our Hall coefficients missed their lab check, which was fixed beforehand for equal paths. In 15 nonmagnetic compounds at room temperature, two of them silicides and none an aluminide, the main method's differed from the measured ones by a median 59%, with one sign wrong, and 5 of 14 elements' signs were wrong too. For equal times the compounds' differed by 57%, with no sign wrong. With the phonons' own scattering they differed by 39%, with no sign wrong, in the 14 that gave a value. Most of the measurements are of films or were read off figures, and three doubtful ones were left out. Other studies of three of our worst misses, which we looked for only afterwards, differ from those used by up to tenfold and lie nearer to ours, so these figures may overstate our errors up to twofold."], "members": [{"member": "Zr5Al3C (P6_3/mcm)", "note": "In HSE06 the program warned of a possible lower state, with a gap or unpaired spins, though true metals can get that warning too. None was searched for. In r²SCAN its bands' parts of the mean Hall coefficient for equal paths nearly cancel, so unequal scattering could change even its sign. In r²SCAN its ρλ differs 5.8-fold between directions, so a polycrystal's Hall coefficient can lie far from this mean.", "r²SCAN": 1.79, "PBEsol": 1.9, "LAK": 1.64, "HSE06": 0.726, "r²SCAN with spin–orbit coupling": 1.95}, {"member": "Zr5Sn3C (P6_3/mcm)", "note": "In HSE06 the program warned of a possible lower state, with a gap or unpaired spins, though true metals can get that warning too. None was searched for. In r²SCAN its ρλ differs 2.4-fold between directions, so a polycrystal's Hall coefficient can lie far from this mean.", "r²SCAN": -4.25, "PBEsol": -3.91, "LAK": -4.07, "HSE06": -3.98, "r²SCAN with spin–orbit coupling": -4.14}, {"member": "Zr5CSb3 (P6_3/mcm)", "note": "In HSE06 the program warned of a possible lower state, with a gap or unpaired spins, though true metals can get that warning too. None was searched for.", "r²SCAN": -7.26, "PBEsol": -5.19, "LAK": -7.98, "HSE06": -9.69, "r²SCAN with spin–orbit coupling": -8.18}], "agreement": {"margin": 0.05, "all methods": {"on_each_member's_sign": {"agree": 3, "disagree": 0}, "on_each_pair's_order": {"agree": 3, "disagree": 0}}, "PBEsol against r²SCAN": {"on_each_member's_sign": {"agree": 3, "disagree": 0}, "on_each_pair's_order": {"agree": 3, "disagree": 0}, "mean_difference": 0.84, "mean_absolute_difference_as_percent_of_the_mean_size": 18.9, "mean_absolute_difference_in_changes_between_members_as_percent_of_their_mean_size": 21.7}, "LAK against r²SCAN": {"on_each_member's_sign": {"agree": 3, "disagree": 0}, "on_each_pair's_order": {"agree": 3, "disagree": 0}, "mean_difference": -0.23, "mean_absolute_difference_as_percent_of_the_mean_size": 7.9, "mean_absolute_difference_in_changes_between_members_as_percent_of_their_mean_size": 9.9}, "HSE06 against r²SCAN": {"on_each_member's_sign": {"agree": 3, "disagree": 0}, "on_each_pair's_order": {"agree": 3, "disagree": 0}, "mean_difference": -1.07, "mean_absolute_difference_as_percent_of_the_mean_size": 28.3, "mean_absolute_difference_in_changes_between_members_as_percent_of_their_mean_size": 29.8}, "r²SCAN with spin–orbit coupling against r²SCAN": {"on_each_member's_sign": {"agree": 3, "disagree": 0}, "on_each_pair's_order": {"agree": 3, "disagree": 0}, "mean_difference": -0.217, "mean_absolute_difference_as_percent_of_the_mean_size": 8.9, "mean_absolute_difference_in_changes_between_members_as_percent_of_their_mean_size": 11.9}}}, {"quantity": "the mean weak-field Hall coefficient at 295 K, for equal relaxation times, in 1e-10 m³/C", "methods_and_checks": ["Plane-wave PAW DFT, on perfect crystals at zero pressure, some of which may really be disordered, or stable only at another pressure or temperature. The main method is r²SCAN. Every method takes the main one's 0 K lattice. The transport is semiclassical, and the scattering isn't calculated: all states are assumed to have equal times. The mean is a third of the Hall tensor's trace, and is negative for electrons. Our Hall coefficients missed their lab check, which was fixed beforehand for equal paths. In 15 nonmagnetic compounds at room temperature, two of them silicides and none an aluminide, the main method's differed from the measured ones by a median 59%, with one sign wrong, and 5 of 14 elements' signs were wrong too. For equal times the compounds' differed by 57%, with no sign wrong. With the phonons' own scattering they differed by 39%, with no sign wrong, in the 14 that gave a value. Most of the measurements are of films or were read off figures, and three doubtful ones were left out. Other studies of three of our worst misses, which we looked for only afterwards, differ from those used by up to tenfold and lie nearer to ours, so these figures may overstate our errors up to twofold."], "members": [{"member": "Zr5Al3C (P6_3/mcm)", "note": "In HSE06 the program warned of a possible lower state, with a gap or unpaired spins, though true metals can get that warning too. None was searched for. In r²SCAN its bands' parts of the mean Hall coefficient for equal paths nearly cancel, so unequal scattering could change even its sign. In r²SCAN its ρλ differs 5.8-fold between directions, so a polycrystal's Hall coefficient can lie far from this mean.", "r²SCAN": 1.12, "PBEsol": 0.475, "LAK": 2.0, "HSE06": 2.29, "r²SCAN with spin–orbit coupling": 1.1}, {"member": "Zr5Sn3C (P6_3/mcm)", "note": "In HSE06 the program warned of a possible lower state, with a gap or unpaired spins, though true metals can get that warning too. None was searched for. In r²SCAN its ρλ differs 2.4-fold between directions, so a polycrystal's Hall coefficient can lie far from this mean.", "r²SCAN": -6.99, "PBEsol": -5.95, "LAK": -6.96, "HSE06": -7.24, "r²SCAN with spin–orbit coupling": -6.83}, {"member": "Zr5CSb3 (P6_3/mcm)", "note": "In HSE06 the program warned of a possible lower state, with a gap or unpaired spins, though true metals can get that warning too. None was searched for.", "r²SCAN": -8.18, "PBEsol": -3.39, "LAK": -10.7, "HSE06": -11.1, "r²SCAN with spin–orbit coupling": -11.0}], "agreement": {"margin": 0.05, "all methods": {"on_each_member's_sign": {"agree": 3, "disagree": 0}, "on_each_pair's_order": {"agree": 2, "disagree": 1}}, "PBEsol against r²SCAN": {"on_each_member's_sign": {"agree": 3, "disagree": 0}, "on_each_pair's_order": {"agree": 2, "disagree": 1}, "mean_difference": 1.73, "mean_absolute_difference_as_percent_of_the_mean_size": 39.7, "mean_absolute_difference_in_changes_between_members_as_percent_of_their_mean_size": 58.4}, "LAK against r²SCAN": {"on_each_member's_sign": {"agree": 3, "disagree": 0}, "on_each_pair's_order": {"agree": 3, "disagree": 0}, "mean_difference": -0.537, "mean_absolute_difference_as_percent_of_the_mean_size": 21.1, "mean_absolute_difference_in_changes_between_members_as_percent_of_their_mean_size": 36.6}, "HSE06 against r²SCAN": {"on_each_member's_sign": {"agree": 3, "disagree": 0}, "on_each_pair's_order": {"agree": 3, "disagree": 0}, "mean_difference": -0.667, "mean_absolute_difference_as_percent_of_the_mean_size": 26.6, "mean_absolute_difference_in_changes_between_members_as_percent_of_their_mean_size": 44.0}, "r²SCAN with spin–orbit coupling against r²SCAN": {"on_each_member's_sign": {"agree": 3, "disagree": 0}, "on_each_pair's_order": {"agree": 3, "disagree": 0}, "mean_difference": -0.893, "mean_absolute_difference_as_percent_of_the_mean_size": 18.4, "mean_absolute_difference_in_changes_between_members_as_percent_of_their_mean_size": 32.0}}}, {"quantity": "the transverse magnetoresistance at 295 K, in 10 T and for a path of 10 nm, in %", "methods_and_checks": ["Plane-wave PAW DFT, on perfect crystals at zero pressure, some of which may really be disordered, or stable only at another pressure or temperature. The main method is r²SCAN. Every method takes the main one's 0 K lattice. The transport is semiclassical, and the scattering isn't calculated: all states are assumed to have equal paths. It's a mean over three axes at right angles, and has no lab check."], "members": [{"member": "Zr5Al3C (P6_3/mcm)", "note": "In HSE06 the program warned of a possible lower state, with a gap or unpaired spins, though true metals can get that warning too. None was searched for.", "r²SCAN": 3.2, "PBEsol": 4.1, "LAK": 2.6, "HSE06": 2.4, "r²SCAN with spin–orbit coupling": 3.0}, {"member": "Zr5Sn3C (P6_3/mcm)", "note": "In HSE06 the program warned of a possible lower state, with a gap or unpaired spins, though true metals can get that warning too. None was searched for.", "r²SCAN": 2.6, "PBEsol": 2.9, "LAK": 2.6, "HSE06": 2.5, "r²SCAN with spin–orbit coupling": 2.5}, {"member": "Zr5CSb3 (P6_3/mcm)", "note": "In HSE06 the program warned of a possible lower state, with a gap or unpaired spins, though true metals can get that warning too. None was searched for.", "r²SCAN": 4.6, "PBEsol": 4.8, "LAK": 5.0, "HSE06": 4.6, "r²SCAN with spin–orbit coupling": 4.0}], "agreement": {"margin": 0.01, "all methods": {"on_each_member's_sign": {"agree": 3, "disagree": 0}, "on_each_pair's_order": {"agree": 2, "disagree": 1}}, "PBEsol against r²SCAN": {"on_each_member's_sign": {"agree": 3, "disagree": 0}, "on_each_pair's_order": {"agree": 3, "disagree": 0}, "mean_difference": 0.467, "mean_absolute_difference_as_percent_of_the_mean_size": 13.5, "mean_absolute_difference_in_changes_between_members_as_percent_of_their_mean_size": 35.0}, "LAK against r²SCAN": {"on_each_member's_sign": {"agree": 3, "disagree": 0}, "on_each_pair's_order": {"agree": 2, "disagree": 0, "too_close_to_tell": 1}, "mean_difference": -0.0667, "mean_absolute_difference_as_percent_of_the_mean_size": 9.6, "mean_absolute_difference_in_changes_between_members_as_percent_of_their_mean_size": 50.0}, "HSE06 against r²SCAN": {"on_each_member's_sign": {"agree": 3, "disagree": 0}, "on_each_pair's_order": {"agree": 2, "disagree": 1}, "mean_difference": -0.3, "mean_absolute_difference_as_percent_of_the_mean_size": 8.7, "mean_absolute_difference_in_changes_between_members_as_percent_of_their_mean_size": 40.0}, "r²SCAN with spin–orbit coupling against r²SCAN": {"on_each_member's_sign": {"agree": 3, "disagree": 0}, "on_each_pair's_order": {"agree": 3, "disagree": 0}, "mean_difference": -0.3, "mean_absolute_difference_as_percent_of_the_mean_size": 8.7, "mean_absolute_difference_in_changes_between_members_as_percent_of_their_mean_size": 25.0}}}]}